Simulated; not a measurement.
{"material": "PdSi on GaP(110)", "family": "semiconductors under one contact", "design": {"semiconductor": "GaP", "face": "(110)", "contact": "PdSi"}, "name": "PdSi on GaP(110)", "semiconductor": "GaP", "semiconductor_face": "(110)", "contact": "PdSi", "contact_structure": "MnP type", "contact_space_group": "Pnma", "spin": "none, so any magnetic order is left out", "terminating_element": null, "segregated_element": null, "method": "Periodic cells of alternating semiconductor and contact, each with two interfaces and its own orientation of the contact, which takes the strain. The learned potential PET-MAD chose each cell's endings and arrangement. Our DFT code then relaxed all but the semiconductor's middle in r²SCAN (PAW, 480 eV). A barrier joins r²SCAN's Fermi level to the bulk's HSE06 band edges through the electrostatic potential in that middle, with spin–orbit coupling in the valence edge. It and the interface energy are means of the cell's two interfaces. The interface energy is against the bulk semiconductor and the strained contact, whose strain energy is the learned potential's, at the chemical potentials given, which are in the middle of any range that is left free, and against the pure element for any added atoms. That with no reservoir has each cell at the potentials that favour it least, of those that the two crystals allow. A relaxation has settled once its forces are under 0.12 eV/Å and the next step promises under 0.03 eV, or once they are under 0.35 eV/Å and two steps have gained under 0.03 eV.", "check_against_measurements": {"summary": "The calculated electron barriers were compared with 84 published values, for cleanly laid metals and a few silicides on 16 semiconductors, and their difference between two semiconductors under one contact was 0.42 eV off (root mean square), or 0.38 eV without two partly finished cases. Diamond, SiC, GaN and ZnO were then set aside, as their barriers had been 0.6 to 1.2 eV off in separate checks of changing the contact, and on the other eleven it was 0.30 eV off, against 0.58 eV for predicting none, with barriers that were 0.16 eV too low on average, and nearly 0.4 eV on ZnS, ZnTe and CdTe. The difference between two contacts on one III–V crystal was worse than predicting none, and so was that between two nitrides or other such compounds on Si or Ge. On Ge, counting a later comparison, six of the seven contacts that were calculated under 0.35 eV measure 0.49 to 0.60. The ordered alloys, InAs, GaSb, AlSb, AlP, BP, BAs, BeTe, CdSe, the polar faces of CdS, compound contacts on any of these but Si and Ge, hole barriers, interface energies and the effect of changing the face are unchecked.", "properties": {"electron barrier": {"bar": "missed, with an error in a change of 0.42 eV, against a bar of 0.40 and 1.50 for predicting no change, once two partly finished cases are counted", "least_change_taken_as_resolved": "0.45 eV"}}, "failed": {"a barrier's change between two contacts on one III–V crystal": "an error in a change of 0.22 eV, against a bar of 0.40 and 0.17 for predicting no change", "a barrier's change between two nitrides or other such compounds on Si or Ge": "an error in a change of 0.36 eV, against a bar of 0.40 and 0.26 for predicting no change"}}, "notes": ["every interface is clean and at 0 K; the search lets the outer 3 to 4 Å of each crystal mix, which for a reactive metal can take up most or all of the contact, as that may be only 11 Å thick", "the search is short and can miss the lowest arrangement, and the barriers have no image lowering or band bending", "the k-mesh is shifted to leave out the zone's centre, so states at a band's very edge aren't sampled; a negative barrier means that the Fermi level lies in the band, and its size is rough", "VASP supplied the band edges' small steps from the k-mesh to the true extrema, and the spin–orbit shift"], "electron_barrier_eV": 1.38, "hole_barrier_eV": 0.85, "hse06_band_gap_eV": 2.23, "interface_energy_J_per_m2": 0.87, "interface_energy_with_no_reservoir_J_per_m2": 1.3, "values_are": "means over the cells", "cells_without_a_result": 0, "barrier_standard_error_eV": 0.07, "barrier_standard_error_is": "from the 0.14 eV by which such a contact's cells usually scatter", "chemical_potentials_against_the_elements_eV": {"Ga": -0.53, "P": -0.53, "Pd": -0.51, "Si": -0.51}, "cells": [{"contact_face": "(100)", "contact_strains_percent": [3.4, -4.0], "area_angstrom2": 105.0, "formula": "Ga65P65Pd54Si40", "electron_barrier_eV": 1.27, "hole_barrier_eV": 0.96, "interface_energy_J_per_m2": 0.93, "k_mesh": [4, 2, 1], "largest_force_eV_per_angstrom": 0.111, "relaxation_settled": true, "thickest_mixed_layer_angstrom": 0.0, "contact_atoms": 94, "contact_atoms_over_3.6_angstrom_from_the_semiconductors": 62, "structure_from_the_learned_potential": {"lattice_angstrom": [[-7.707, 5.45, 0.0], [-3.854, -10.9, 0.0], [-1.202, -1.271, 38.395]], "species": ["Pd", "Pd", "Pd", "Pd", "Pd", "Pd", "Pd", "Pd", "Pd", "Pd", "Si", "Si", "Si", "Si", "Si", "Si", "Si", "Si", "Si", "Si", "Pd", "Pd", "Pd", "Pd", "Pd", "Pd", "Pd", "Pd", "Pd", "Pd", "Pd", "Pd", "P", "P", "Ga", "Ga", "P", "P", "Ga", "Ga", "Ga", "P", "P", "P", "Ga", "P", "P", "P", "Ga", "Ga", "Ga", "Ga", "Ga", "Ga", "Ga", "Ga", "Ga", "P", "P", "P", "P", "P", "Ga", "P", "Ga", "P", "Ga", "P", "Ga", "P", "Ga", "P", "Ga", "P", "Ga", "P", "Ga", "P", "Ga", "P", "Ga", "P", "Ga", "P", "Ga", "P", "Ga", "P", "Ga", "P", "Ga", "P", "Ga", "P", "Ga", "P", "Ga", "P", "Ga", "P", "Ga", "P", "Ga", "P", "Ga", "P", "Ga", "P", "Ga", "P", "Ga", "P", "Ga", "P", "Ga", "P", "Ga", "P", "Ga", "P", "Ga", "P", "Ga", "P", "Ga", "P", "Ga", "P", "Ga", "P", "Ga", "P", "P", "P", "P", "P", "P", "Ga", "Ga", "Ga", "Ga", "Ga", "Ga", "Ga", "Ga", "P", "Ga", "Ga", "P", "P", "P", "P", "Ga", "P", "P", "Ga", "Ga", "Ga", "Ga", "P", "P", "P", "Pd", "Pd", "Pd", "Pd", "Pd", "Pd", "Pd", "Pd", "Pd", "Pd", "Pd", "Pd", "Si", "Si", "Si", "Si", "Si", "Si", "Si", "Si", "Si", "Si", "Pd", "Pd", "Pd", "Pd", "Pd", "Pd", "Pd", "Pd", "Pd", "Pd", "Si", "Si", "Si", "Si", "Si", "Si", "Si", "Si", "Si", "Si", "Pd", "Pd", "Pd", "Pd", "Pd", "Pd", "Pd", "Pd", "Pd", "Pd", "Si", "Si", "Si", "Si", "Si", "Si", "Si", "Si", "Si", "Si"], "cartesian_positions_angstrom": [[-4.755, 1.197, -16.444], [-3.987, -2.022, -16.43], [-3.224, -5.362, -16.392], [-1.28, -3.262, -16.39], [-9.43, -6.394, -16.378], [-10.164, -3.116, -16.355], [-8.182, -1.065, -16.375], [-7.425, -4.344, -16.345], [-6.667, -7.62, -16.36], [-2.033, 0.058, -16.335], [-6.685, 2.491, -15.408], [-5.855, -0.703, -15.351], [-5.052, -3.977, -15.333], [-4.413, -7.243, -15.305], [-11.291, -5.015, -15.284], [-2.402, -1.822, -14.549], [-3.248, 1.44, -14.472], [-9.417, 0.33, -14.451], [-8.635, -3.009, -14.311], [-7.998, -5.963, -14.338], [-6.444, 4.258, -13.793], [-5.617, 1.197, -13.758], [-4.674, -2.147, -13.757], [-7.574, -0.932, -13.713], [-3.957, -5.48, -13.7], [-3.289, -8.628, -13.668], [-6.631, -4.135, -13.612], [-8.416, 2.25, -13.602], [-6.198, -7.386, -13.589], [-1.332, 0.121, -13.571], [-8.992, -4.752, -12.358], [-3.395, 1.209, -12.072], [-7.768, -6.815, -11.764], [-7.72, 4.13, -11.702], [-5.007, -8.615, -11.678], [-5.808, 2.579, -11.636], [-3.853, -1.165, -11.665], [-3.752, -6.634, -11.617], [-5.854, -2.687, -11.546], [-1.997, -2.594, -11.472], [-9.545, -2.49, -11.388], [-7.648, -1.218, -11.401], [-9.601, -4.163, -9.688], [-5.747, -4.074, -9.652], [-7.614, -5.496, -9.741], [-1.916, 1.316, -9.645], [-1.964, -4.027, -9.608], [-5.804, 1.435, -9.564], [-7.691, 5.386, -9.638], [-3.848, -5.428, -9.596], [-3.954, -0.01, -9.58], [-7.723, 0.125, -9.542], [-9.611, -2.754, -7.725], [-5.766, -8.17, -7.728], [-5.794, -2.728, -7.71], [-1.935, -2.708, -7.672], [-5.758, 2.766, -7.655], [-7.678, -6.802, -7.746], [-3.83, -6.838, -7.715], [-7.714, -1.356, -7.7], [-7.704, 4.079, -7.687], [-3.866, -1.364, -7.672], [-3.854, 0.016, -5.761], [-5.774, -4.092, -5.785], [-7.692, -5.458, -5.793], [-5.781, 1.362, -5.767], [0.001, 0.012, -5.773], [-1.93, -4.095, -5.773], [-3.85, -5.461, -5.783], [-5.778, -9.531, -5.793], [-7.709, -0.002, -5.77], [-9.624, -4.098, -5.788], [-5.781, -8.175, -3.854], [-3.854, -1.362, -3.854], [-5.781, -2.725, -3.854], [-7.708, -6.812, -3.854], [-9.634, -2.725, -3.854], [-7.708, 4.088, -3.854], [-1.927, -2.725, -3.854], [-3.854, -6.812, -3.854], [-5.781, 2.725, -3.854], [-7.708, -1.362, -3.854], [-3.854, -5.45, -1.927], [-5.781, -9.538, -1.927], [-3.854, 0.0, -1.927], [-5.781, -4.088, -1.927], [-7.708, 0.0, -1.927], [-9.634, -4.088, -1.927], [-3.854, -10.9, -1.927], [-1.927, -4.088, -1.927], [-7.708, -5.45, -1.927], [-5.781, 1.362, -1.927], [-1.927, -2.725, 0.0], [-3.854, -6.812, 0.0], [-5.781, -8.175, 0.0], [-3.854, -1.362, 0.0], [-5.781, 2.725, 0.0], [-7.708, -1.362, 0.0], [-9.634, -2.725, 0.0], [-7.708, 4.088, 0.0], [-5.781, -2.725, 0.0], [-7.708, -6.812, 0.0], [-3.854, -10.9, 1.927], [-1.927, -4.088, 1.927], [-3.854, -5.45, 1.927], [-5.781, -9.538, 1.927], [-7.708, -5.45, 1.927], [-5.781, 1.362, 1.927], [-7.708, 0.0, 1.927], [-9.634, -4.088, 1.927], [-3.854, 0.0, 1.927], [-5.781, -4.088, 1.927], [-9.634, -2.725, 3.854], [-7.708, 4.088, 3.854], [-1.927, -2.725, 3.854], [-3.854, -6.812, 3.854], [-5.781, -2.725, 3.854], [-7.708, -6.812, 3.854], [-5.781, 2.725, 3.854], [-7.708, -1.362, 3.854], [-5.781, -8.175, 3.854], [-3.854, -1.362, 3.854], [-7.715, 0.0, 5.788], [-9.63, -4.094, 5.786], [-3.853, -10.899, 5.784], [-1.927, -4.082, 5.779], [-3.863, 0.005, 5.771], [-5.79, -4.106, 5.757], [-7.717, -5.469, 5.795], [-5.792, 1.362, 5.796], [-3.849, -5.442, 5.764], [-5.786, -9.545, 5.775], [-3.851, -6.845, 7.655], [-3.868, -1.366, 7.683], [-7.706, 4.091, 7.722], [-7.736, -6.841, 7.732], [-7.712, -1.358, 7.734], [-5.796, -2.717, 7.646], [-5.794, -8.177, 7.693], [-1.925, -2.71, 7.699], [-9.624, -2.737, 7.714], [-5.803, 2.693, 7.75], [-3.866, -5.449, 9.529], [-3.836, -0.008, 9.618], [-7.712, 5.481, 9.632], [-5.818, -4.135, 9.518], [-7.723, -5.494, 9.674], [-7.729, -0.02, 9.696], [-1.918, -4.105, 9.601], [-1.94, 1.368, 9.619], [-9.626, -4.089, 9.669], [-5.798, 1.349, 9.732], [-5.826, -2.743, 11.366], [-3.824, -1.503, 11.452], [-3.921, -6.779, 11.495], [-5.87, -8.135, 11.498], [-9.719, -2.653, 11.52], [-5.788, 2.841, 11.587], [-1.843, -2.846, 11.605], [-7.827, 4.275, 11.674], [-7.756, -6.695, 11.722], [-7.668, -1.337, 11.728], [-4.038, -4.503, 12.194], [-4.542, 0.454, 12.551], [-4.158, -10.226, 13.532], [-6.911, -0.134, 13.687], [-7.327, 3.069, 13.726], [-4.941, -6.644, 13.746], [-2.554, -1.21, 13.749], [-7.815, -5.481, 13.801], [-3.032, 2.271, 13.785], [-1.802, -4.229, 13.795], [-8.717, -2.279, 13.799], [-5.912, -3.27, 13.826], [-5.479, 1.715, 14.432], [-4.868, -1.228, 14.472], [-3.263, -8.182, 14.489], [-10.053, -5.899, 14.566], [-4.08, -4.601, 14.597], [-2.07, 0.67, 15.238], [-6.69, -6.906, 15.433], [-1.399, -2.555, 15.427], [-8.442, -0.364, 15.43], [-7.579, -3.674, 15.457], [-3.657, -9.907, 16.381], [-6.039, 0.008, 16.398], [-6.744, 3.206, 16.437], [-3.982, 2.011, 16.422], [-3.3, -1.162, 16.439], [-4.419, -6.609, 16.466], [-9.446, -2.351, 16.469], [-8.612, -5.641, 16.506], [-5.24, -3.294, 16.51], [-2.525, -4.482, 16.511], [-6.276, -5.26, 17.443], [-7.11, -1.954, 17.4], [-5.513, -8.566, 17.382], [-7.889, 1.304, 17.42], [-0.921, -0.912, 17.394], [-5.152, 3.441, 18.251], [-9.786, -4.181, 18.24], [-4.411, 0.22, 18.214], [-2.846, -6.357, 18.271], [-3.626, -3.029, 18.27], [-5.179, -6.709, 19.238], [-5.96, -3.406, 19.238], [-4.394, -9.973, 19.225], [-6.723, -0.142, 19.202], [-7.506, 3.132, 19.233], [-7.905, -5.505, 19.259], [-8.675, -2.24, 19.245], [-3.268, 2.119, 19.225], [-1.758, -4.399, 19.249], [-2.517, -1.102, 19.242], [-4.088, -4.766, 20.217], [-4.824, -1.472, 20.201], [-3.291, -8.044, 20.227], [-5.619, 1.799, 20.224], [-10.238, -5.844, 20.253], [-6.782, -6.947, 21.069], [-7.543, -3.68, 21.068], [-2.141, 0.714, 21.068], [-8.317, -0.408, 21.032], [-1.399, -2.564, 21.06]]}, "structure_relaxed_in_r2scan": {"lattice_angstrom": [[-7.707, 5.45, 0.0], [-3.854, -10.9, 0.0], [-1.218, -1.24, 38.429]], "species": ["Pd", "Pd", "Pd", "Pd", "Pd", "Pd", "Pd", "Pd", "Pd", "Pd", "Si", "Si", "Si", "Si", "Si", "Si", "Si", "Si", "Si", "Si", "Pd", "Pd", "Pd", "Pd", "Pd", "Pd", "Pd", "Pd", "Pd", "Pd", "Pd", "Pd", "P", "P", "Ga", "Ga", "P", "P", "Ga", "Ga", "Ga", "P", "P", "P", "Ga", "P", "P", "P", "Ga", "Ga", "Ga", "Ga", "Ga", "Ga", "Ga", "Ga", "Ga", "P", "P", "P", "P", "P", "Ga", "P", "Ga", "P", "Ga", "P", "Ga", "P", "Ga", "P", "Ga", "P", "Ga", "P", "Ga", "P", "Ga", "P", "Ga", "P", "Ga", "P", "Ga", "P", "Ga", "P", "Ga", "P", "Ga", "P", "Ga", "P", "Ga", "P", "Ga", "P", "Ga", "P", "Ga", "P", "Ga", "P", "Ga", "P", "Ga", "P", "Ga", "P", "Ga", "P", "Ga", "P", "Ga", "P", "Ga", "P", "Ga", "P", "Ga", "P", "Ga", "P", "Ga", "P", "Ga", "P", "Ga", "P", "Ga", "P", "P", "P", "P", "P", "P", "Ga", "Ga", "Ga", "Ga", "Ga", "Ga", "Ga", "Ga", "P", "Ga", "Ga", "P", "P", "P", "P", "Ga", "P", "P", "Ga", "Ga", "Ga", "Ga", "P", "P", "P", "Pd", "Pd", "Pd", "Pd", "Pd", "Pd", "Pd", "Pd", "Pd", "Pd", "Pd", "Pd", "Si", "Si", "Si", "Si", "Si", "Si", "Si", "Si", "Si", "Si", "Pd", "Pd", "Pd", "Pd", "Pd", "Pd", "Pd", "Pd", "Pd", "Pd", "Si", "Si", "Si", "Si", "Si", "Si", "Si", "Si", "Si", "Si", "Pd", "Pd", "Pd", "Pd", "Pd", "Pd", "Pd", "Pd", "Pd", "Pd", "Si", "Si", "Si", "Si", "Si", "Si", "Si", "Si", "Si", "Si"], "cartesian_positions_angstrom": [[-4.749, 1.185, -16.448], [-3.989, -2.054, -16.43], [-3.212, -5.36, -16.384], [-1.256, -3.264, -16.398], [-9.447, -6.389, -16.36], [-10.185, -3.128, -16.366], [-8.156, -1.116, -16.379], [-7.428, -4.352, -16.347], [-6.661, -7.634, -16.368], [-2.019, 0.032, -16.308], [-6.666, 2.477, -15.384], [-5.844, -0.712, -15.342], [-5.046, -4.0, -15.346], [-4.416, -7.229, -15.328], [-11.297, -5.008, -15.282], [-2.385, -1.849, -14.554], [-3.238, 1.453, -14.491], [-9.424, 0.294, -14.435], [-8.63, -2.991, -14.321], [-7.983, -5.986, -14.377], [-6.444, 4.266, -13.774], [-5.592, 1.154, -13.76], [-4.659, -2.189, -13.754], [-7.576, -0.932, -13.716], [-3.962, -5.493, -13.676], [-3.285, -8.606, -13.682], [-6.64, -4.164, -13.64], [-8.411, 2.21, -13.612], [-6.189, -7.396, -13.608], [-1.342, 0.114, -13.558], [-8.979, -4.733, -12.367], [-3.406, 1.227, -12.084], [-7.788, -6.776, -11.787], [-7.723, 4.119, -11.671], [-5.01, -8.604, -11.692], [-5.818, 2.581, -11.665], [-3.858, -1.153, -11.68], [-3.775, -6.615, -11.581], [-5.884, -2.725, -11.588], [-2.009, -2.602, -11.516], [-9.581, -2.499, -11.394], [-7.665, -1.248, -11.398], [-9.62, -4.167, -9.67], [-5.763, -4.057, -9.639], [-7.623, -5.495, -9.74], [-1.917, 1.324, -9.65], [-1.971, -4.013, -9.615], [-5.82, 1.432, -9.581], [-7.702, 5.387, -9.637], [-3.854, -5.396, -9.578], [-3.952, 0.004, -9.607], [-7.741, 0.118, -9.555], [-9.613, -2.746, -7.73], [-5.77, -8.167, -7.731], [-5.801, -2.711, -7.71], [-1.946, -2.695, -7.682], [-5.768, 2.764, -7.672], [-7.685, -6.802, -7.742], [-3.834, -6.828, -7.714], [-7.722, -1.342, -7.696], [-7.712, 4.083, -7.684], [-3.874, -1.347, -7.684], [-3.858, 0.018, -5.766], [-5.775, -4.084, -5.784], [-7.692, -5.454, -5.796], [-5.784, 1.37, -5.77], [-0.002, 0.015, -5.776], [-1.933, -4.086, -5.776], [-3.851, -5.457, -5.784], [-5.782, -9.527, -5.792], [-7.714, 0.004, -5.77], [-9.625, -4.093, -5.786], [-5.781, -8.175, -3.854], [-3.854, -1.362, -3.854], [-5.781, -2.725, -3.854], [-7.708, -6.812, -3.854], [-9.634, -2.725, -3.854], [-7.708, 4.088, -3.854], [-1.927, -2.725, -3.854], [-3.854, -6.812, -3.854], [-5.781, 2.725, -3.854], [-7.708, -1.362, -3.854], [-3.854, -5.45, -1.927], [-5.781, -9.538, -1.927], [-3.854, 0.0, -1.927], [-5.781, -4.088, -1.927], [-7.708, 0.0, -1.927], [-9.634, -4.088, -1.927], [-3.854, -10.9, -1.927], [-1.927, -4.088, -1.927], [-7.708, -5.45, -1.927], [-5.781, 1.362, -1.927], [-1.927, -2.725, 0.0], [-3.854, -6.812, 0.0], [-5.781, -8.175, 0.0], [-3.854, -1.362, 0.0], [-5.781, 2.725, 0.0], [-7.708, -1.362, 0.0], [-9.634, -2.725, 0.0], [-7.708, 4.088, 0.0], [-5.781, -2.725, 0.0], [-7.708, -6.812, 0.0], [-3.854, -10.9, 1.927], [-1.927, -4.088, 1.927], [-3.854, -5.45, 1.927], [-5.781, -9.538, 1.927], [-7.708, -5.45, 1.927], [-5.781, 1.362, 1.927], [-7.708, 0.0, 1.927], [-9.634, -4.088, 1.927], [-3.854, 0.0, 1.927], [-5.781, -4.088, 1.927], [-9.634, -2.725, 3.854], [-7.708, 4.088, 3.854], [-1.927, -2.725, 3.854], [-3.854, -6.812, 3.854], [-5.781, -2.725, 3.854], [-7.708, -6.812, 3.854], [-5.781, 2.725, 3.854], [-7.708, -1.362, 3.854], [-5.781, -8.175, 3.854], [-3.854, -1.362, 3.854], [-7.714, 0.002, 5.79], [-9.63, -4.088, 5.783], [-3.853, -10.894, 5.781], [-1.926, -4.076, 5.784], [-3.859, 0.005, 5.77], [-5.786, -4.101, 5.76], [-7.714, -5.463, 5.794], [-5.788, 1.365, 5.786], [-3.845, -5.442, 5.765], [-5.784, -9.536, 5.776], [-3.84, -6.821, 7.665], [-3.867, -1.357, 7.683], [-7.708, 4.102, 7.714], [-7.724, -6.825, 7.73], [-7.708, -1.356, 7.726], [-5.793, -2.714, 7.66], [-5.779, -8.155, 7.693], [-1.923, -2.705, 7.716], [-9.62, -2.728, 7.714], [-5.801, 2.716, 7.73], [-3.862, -5.422, 9.551], [-3.834, 0.043, 9.589], [-7.692, 5.482, 9.629], [-5.804, -4.112, 9.547], [-7.707, -5.473, 9.674], [-7.722, -0.023, 9.691], [-1.908, -4.1, 9.618], [-1.922, 1.381, 9.606], [-9.616, -4.091, 9.655], [-5.811, 1.372, 9.685], [-5.759, -2.724, 11.439], [-3.773, -1.427, 11.396], [-3.92, -6.821, 11.464], [-5.862, -8.164, 11.517], [-9.71, -2.689, 11.53], [-5.77, 2.788, 11.609], [-1.862, -2.846, 11.632], [-7.826, 4.269, 11.655], [-7.759, -6.706, 11.712], [-7.663, -1.362, 11.682], [-4.106, -4.601, 12.25], [-4.594, 0.485, 12.51], [-4.14, -10.23, 13.514], [-6.928, -0.126, 13.677], [-7.355, 3.079, 13.7], [-4.914, -6.678, 13.77], [-2.552, -1.214, 13.728], [-7.798, -5.504, 13.778], [-3.037, 2.24, 13.784], [-1.832, -4.21, 13.824], [-8.682, -2.311, 13.793], [-5.897, -3.282, 13.873], [-5.514, 1.707, 14.446], [-4.868, -1.242, 14.445], [-3.224, -8.208, 14.487], [-10.034, -5.918, 14.538], [-4.102, -4.608, 14.64], [-2.061, 0.673, 15.238], [-6.677, -6.919, 15.424], [-1.405, -2.557, 15.455], [-8.456, -0.388, 15.408], [-7.581, -3.708, 15.475], [-3.661, -9.903, 16.365], [-6.06, 0.032, 16.37], [-6.76, 3.203, 16.414], [-3.989, 2.023, 16.412], [-3.301, -1.141, 16.41], [-4.444, -6.59, 16.47], [-9.439, -2.344, 16.479], [-8.61, -5.673, 16.507], [-5.243, -3.301, 16.554], [-2.505, -4.505, 16.526], [-6.295, -5.244, 17.478], [-7.1, -1.943, 17.43], [-5.519, -8.553, 17.39], [-7.895, 1.326, 17.445], [-0.909, -0.898, 17.426], [-5.171, 3.441, 18.266], [-9.786, -4.174, 18.236], [-4.421, 0.222, 18.202], [-2.843, -6.356, 18.286], [-3.614, -3.002, 18.284], [-5.193, -6.716, 19.236], [-5.945, -3.429, 19.267], [-4.392, -9.958, 19.225], [-6.738, -0.122, 19.202], [-7.519, 3.123, 19.266], [-7.918, -5.504, 19.29], [-8.658, -2.245, 19.268], [-3.274, 2.112, 19.226], [-1.769, -4.391, 19.273], [-2.521, -1.07, 19.255], [-4.085, -4.788, 20.241], [-4.837, -1.462, 20.221], [-3.288, -8.028, 20.24], [-5.632, 1.809, 20.252], [-10.253, -5.849, 20.266], [-6.79, -6.945, 21.06], [-7.543, -3.691, 21.069], [-2.155, 0.717, 21.071], [-8.32, -0.427, 21.039], [-1.415, -2.554, 21.07]]}}, {"contact_face": "(001)", "contact_strains_percent": [-2.4, -7.0], "area_angstrom2": 105.0, "formula": "Ga65P65Pd60Si48", "electron_barrier_eV": 1.48, "hole_barrier_eV": 0.75, "interface_energy_J_per_m2": 0.69, "k_mesh": [6, 2, 1], "largest_force_eV_per_angstrom": 0.058, "relaxation_settled": true, "thickest_mixed_layer_angstrom": 0.0, "contact_atoms": 108, "contact_atoms_over_3.6_angstrom_from_the_semiconductors": 76, "structure_from_the_learned_potential": {"lattice_angstrom": [[0.0, 5.45, 0.0], [-19.269, 0.0, 0.0], [-8.431, 2.715, 39.887]], "species": ["Pd", "Pd", "Pd", "Pd", "Pd", "Pd", "Si", "Si", "Si", "Si", "Si", "Si", "Si", "Si", "Si", "Si", "Si", "Si", "Pd", "Pd", "Pd", "Pd", "Pd", "Pd", "Pd", "Pd", "Pd", "Pd", "Pd", "Pd", "P", "P", "P", "P", "Ga", "P", "Ga", "Ga", "Ga", "Ga", "P", "P", "P", "P", "P", "Ga", "Ga", "Ga", "Ga", "Ga", "Ga", "Ga", "Ga", "Ga", "Ga", "P", "P", "P", "P", "P", "Ga", "P", "Ga", "P", "Ga", "P", "Ga", "P", "Ga", "P", "Ga", "P", "Ga", "P", "Ga", "P", "Ga", "P", "Ga", "P", "Ga", "P", "Ga", "P", "Ga", "P", "Ga", "P", "Ga", "P", "Ga", "P", "Ga", "P", "Ga", "P", "Ga", "P", "Ga", "P", "Ga", "P", "Ga", "P", "Ga", "P", "Ga", "P", "Ga", "P", "Ga", "P", "Ga", "P", "Ga", "P", "Ga", "P", "Ga", "P", "Ga", "P", "Ga", "P", "Ga", "P", "Ga", "P", "Ga", "P", "P", "P", "P", "P", "P", "Ga", "Ga", "Ga", "Ga", "Ga", "Ga", "Ga", "Ga", "Ga", "Ga", "P", "P", "P", "P", "P", "Ga", "Ga", "Ga", "Ga", "P", "Ga", "P", "P", "P", "P", "Pd", "Pd", "Pd", "Pd", "Pd", "Pd", "Pd", "Pd", "Pd", "Pd", "Pd", "Pd", "Si", "Si", "Si", "Si", "Si", "Si", "Si", "Si", "Si", "Si", "Si", "Si", "Pd", "Pd", "Pd", "Pd", "Pd", "Pd", "Pd", "Pd", "Pd", "Pd", "Pd", "Pd", "Si", "Si", "Si", "Si", "Si", "Si", "Si", "Si", "Si", "Si", "Si", "Si", "Pd", "Pd", "Pd", "Pd", "Pd", "Pd", "Pd", "Pd", "Pd", "Pd", "Pd", "Pd", "Si", "Si", "Si", "Si", "Si", "Si", "Si", "Si", "Si", "Si", "Si", "Si", "Pd", "Pd", "Pd", "Pd", "Pd", "Pd"], "cartesian_positions_angstrom": [[-3.976, 3.114, -16.392], [-7.203, 3.117, -16.371], [-13.618, 3.119, -16.362], [-0.744, 3.119, -16.353], [-16.822, 3.122, -16.345], [-10.414, 3.127, -16.328], [-5.589, 4.869, -15.489], [-2.367, 4.876, -15.488], [-15.22, 4.862, -15.472], [-12.016, 4.868, -15.46], [-8.801, 4.886, -15.465], [-18.424, 4.879, -15.458], [-13.621, 1.339, -14.66], [-3.982, 1.329, -14.652], [-0.773, 1.36, -14.619], [-16.819, 1.365, -14.634], [-7.172, 1.34, -14.631], [-10.401, 1.385, -14.608], [-5.569, 3.004, -14.02], [-2.393, 3.019, -14.006], [-8.766, 3.045, -13.948], [-18.406, 3.044, -13.924], [-12.084, 3.035, -13.917], [-15.184, 3.032, -13.929], [-15.221, 0.286, -13.242], [-12.006, 0.307, -13.231], [-18.433, 0.337, -13.213], [-8.781, 0.355, -13.205], [-2.399, 0.338, -13.203], [-5.562, 0.324, -13.189], [-3.853, 4.321, -11.68], [-7.676, 4.237, -11.659], [-0.011, 4.163, -11.625], [-11.526, 4.082, -11.586], [-13.461, 2.724, -11.526], [-15.412, 4.05, -11.56], [-1.972, 2.798, -11.535], [-9.558, 2.748, -11.52], [-17.382, 2.732, -11.513], [-5.744, 2.828, -11.531], [-13.478, 1.317, -9.649], [-5.771, 1.414, -9.646], [-17.332, 1.332, -9.634], [-1.918, 1.397, -9.643], [-9.624, 1.356, -9.633], [-3.846, 5.494, -9.623], [-19.263, 5.456, -9.629], [-7.694, 5.472, -9.629], [-11.55, 5.434, -9.627], [-15.405, 5.427, -9.617], [-13.48, 2.707, -7.718], [-17.338, 2.72, -7.708], [-9.626, 2.731, -7.703], [-1.921, 2.745, -7.698], [-5.774, 2.75, -7.694], [-3.848, 4.107, -7.709], [-7.7, 4.099, -7.708], [0.006, 4.09, -7.705], [-11.556, 4.076, -7.702], [-15.407, 4.068, -7.697], [-11.558, -0.002, -5.778], [-13.484, 1.357, -5.783], [-7.704, 0.005, -5.775], [-9.631, 1.362, -5.781], [-3.849, 0.006, -5.775], [-5.777, 1.367, -5.782], [0.005, 0.002, -5.776], [-1.923, 1.366, -5.782], [-15.41, -0.003, -5.777], [-17.338, 1.359, -5.781], [-9.634, 2.725, -3.854], [-11.561, 4.088, -3.854], [-5.781, 2.725, -3.854], [-7.708, 4.088, -3.854], [-1.927, 2.725, -3.854], [-3.854, 4.088, -3.854], [-17.342, 2.725, -3.854], [0.0, 4.088, -3.854], [-13.488, 2.725, -3.854], [-15.415, 4.088, -3.854], [-7.708, 0.0, -1.927], [-9.634, 1.362, -1.927], [-3.854, 0.0, -1.927], [-5.781, 1.362, -1.927], [-19.269, 0.0, -1.927], [-1.927, 1.362, -1.927], [-15.415, 0.0, -1.927], [-17.342, 1.362, -1.927], [-11.561, 0.0, -1.927], [-13.488, 1.362, -1.927], [-5.781, 2.725, 0.0], [-7.708, 4.088, 0.0], [-1.927, 2.725, 0.0], [-3.854, 4.088, 0.0], [-17.342, 2.725, 0.0], [0.0, 4.088, 0.0], [-13.488, 2.725, 0.0], [-15.415, 4.088, 0.0], [-9.634, 2.725, 0.0], [-11.561, 4.088, 0.0], [-3.854, 0.0, 1.927], [-5.781, 1.362, 1.927], [-19.269, 0.0, 1.927], [-1.927, 1.362, 1.927], [-15.415, 0.0, 1.927], [-17.342, 1.362, 1.927], [-11.561, 0.0, 1.927], [-13.488, 1.362, 1.927], [-7.708, 0.0, 1.927], [-9.634, 1.362, 1.927], [-1.927, 2.725, 3.854], [-3.854, 4.088, 3.854], [-17.342, 2.725, 3.854], [0.0, 4.088, 3.854], [-13.488, 2.725, 3.854], [-15.415, 4.088, 3.854], [-9.634, 2.725, 3.854], [-11.561, 4.088, 3.854], [-5.781, 2.725, 3.854], [-7.708, 4.088, 3.854], [-0.004, 0.002, 5.779], [-1.931, 1.36, 5.78], [-15.417, 0.002, 5.779], [-17.345, 1.362, 5.779], [-11.563, -0.002, 5.779], [-13.491, 1.361, 5.78], [-7.71, -0.005, 5.778], [-9.637, 1.356, 5.779], [-3.857, -0.004, 5.779], [-5.783, 1.355, 5.781], [-7.713, 4.061, 7.694], [-3.86, 4.071, 7.7], [-11.568, 4.078, 7.702], [-19.274, 4.091, 7.708], [-15.421, 4.095, 7.71], [-17.347, 2.74, 7.694], [-13.496, 2.732, 7.701], [-1.93, 2.724, 7.703], [-9.642, 2.71, 7.71], [-5.784, 2.703, 7.717], [-7.714, 5.416, 9.617], [-3.861, 5.427, 9.626], [-11.572, 5.436, 9.63], [-0.004, 5.457, 9.635], [-15.423, 5.468, 9.634], [-17.348, 1.392, 9.636], [-1.932, 1.348, 9.632], [-9.643, 1.315, 9.631], [-13.497, 1.372, 9.638], [-5.788, 1.309, 9.642], [-1.873, 2.75, 11.512], [-17.332, 2.796, 11.524], [-9.693, 2.721, 11.504], [-13.559, 2.771, 11.528], [-7.725, 4.032, 11.554], [-5.769, 2.71, 11.525], [-3.843, 4.082, 11.587], [-11.597, 4.133, 11.618], [-19.249, 4.23, 11.671], [-15.443, 4.285, 11.689], [-17.217, 0.328, 13.174], [-14.047, 0.341, 13.2], [-1.147, 0.342, 13.201], [-10.806, 0.33, 13.207], [-4.382, 0.301, 13.223], [-7.59, 0.273, 13.235], [-4.445, 3.025, 13.909], [-7.554, 3.023, 13.92], [-10.764, 3.038, 13.908], [-1.146, 3.03, 13.95], [-14.046, 3.022, 13.99], [-17.217, 3.005, 14.016], [-2.773, 1.369, 14.603], [-12.416, 1.365, 14.604], [-9.187, 1.356, 14.626], [-18.815, 1.335, 14.628], [-15.635, 1.327, 14.645], [-5.991, 1.333, 14.654], [-10.797, 4.873, 15.448], [-4.388, 4.86, 15.455], [-1.179, 4.874, 15.462], [-7.591, 4.851, 15.466], [-14.012, 4.873, 15.48], [-17.233, 4.868, 15.485], [-2.794, 3.114, 16.324], [-9.198, 3.115, 16.334], [-12.389, 3.115, 16.334], [-5.986, 3.11, 16.354], [-18.85, 3.109, 16.365], [-15.624, 3.109, 16.384], [-15.622, 0.391, 17.096], [-18.842, 0.391, 17.089], [-2.779, 0.391, 17.074], [-5.984, 0.387, 17.087], [-9.199, 0.391, 17.076], [-12.399, 0.393, 17.075], [-17.239, 2.148, 17.942], [-1.191, 2.148, 17.932], [-4.378, 2.146, 17.934], [-7.598, 2.146, 17.93], [-10.798, 2.15, 17.93], [-13.999, 2.15, 17.929], [-15.625, 4.032, 18.725], [-18.839, 4.029, 18.716], [-2.776, 4.028, 18.706], [-5.985, 4.027, 18.714], [-9.193, 4.028, 18.706], [-12.402, 4.032, 18.707], [-17.236, 0.333, 19.548], [-1.175, 0.331, 19.543], [-4.377, 0.328, 19.542], [-7.594, 0.329, 19.54], [-10.797, 0.331, 19.538], [-14.01, 0.334, 19.538], [-17.236, 3.058, 20.344], [-1.169, 3.056, 20.341], [-4.381, 3.053, 20.338], [-7.59, 3.054, 20.336], [-10.795, 3.056, 20.335], [-14.012, 3.058, 20.332], [-15.623, 1.305, 21.163], [-18.841, 1.304, 21.182], [-2.776, 1.301, 21.17], [-5.986, 1.301, 21.17], [-9.194, 1.302, 21.172], [-12.403, 1.302, 21.158], [-17.246, 4.874, 21.954], [-1.168, 4.872, 21.952], [-4.388, 4.868, 21.948], [-7.585, 4.872, 21.945], [-10.788, 4.869, 21.946], [-14.025, 4.871, 21.94], [-15.627, 3.112, 22.79], [-18.84, 3.117, 22.81], [-2.777, 3.111, 22.793], [-5.992, 3.112, 22.798], [-9.19, 3.113, 22.798], [-12.413, 3.11, 22.782]]}, "structure_relaxed_in_r2scan": {"lattice_angstrom": [[0.0, 5.45, 0.0], [-19.269, 0.0, 0.0], [-8.436, 2.73, 39.961]], "species": ["Pd", "Pd", "Pd", "Pd", "Pd", "Pd", "Si", "Si", "Si", "Si", "Si", "Si", "Si", "Si", "Si", "Si", "Si", "Si", "Pd", "Pd", "Pd", "Pd", "Pd", "Pd", "Pd", "Pd", "Pd", "Pd", "Pd", "Pd", "P", "P", "P", "P", "Ga", "P", "Ga", "Ga", "Ga", "Ga", "P", "P", "P", "P", "P", "Ga", "Ga", "Ga", "Ga", "Ga", "Ga", "Ga", "Ga", "Ga", "Ga", "P", "P", "P", "P", "P", "Ga", "P", "Ga", "P", "Ga", "P", "Ga", "P", "Ga", "P", "Ga", "P", "Ga", "P", "Ga", "P", "Ga", "P", "Ga", "P", "Ga", "P", "Ga", "P", "Ga", "P", "Ga", "P", "Ga", "P", "Ga", "P", "Ga", "P", "Ga", "P", "Ga", "P", "Ga", "P", "Ga", "P", "Ga", "P", "Ga", "P", "Ga", "P", "Ga", "P", "Ga", "P", "Ga", "P", "Ga", "P", "Ga", "P", "Ga", "P", "Ga", "P", "Ga", "P", "Ga", "P", "Ga", "P", "Ga", "P", "P", "P", "P", "P", "P", "Ga", "Ga", "Ga", "Ga", "Ga", "Ga", "Ga", "Ga", "Ga", "Ga", "P", "P", "P", "P", "P", "Ga", "Ga", "Ga", "Ga", "P", "Ga", "P", "P", "P", "P", "Pd", "Pd", "Pd", "Pd", "Pd", "Pd", "Pd", "Pd", "Pd", "Pd", "Pd", "Pd", "Si", "Si", "Si", "Si", "Si", "Si", "Si", "Si", "Si", "Si", "Si", "Si", "Pd", "Pd", "Pd", "Pd", "Pd", "Pd", "Pd", "Pd", "Pd", "Pd", "Pd", "Pd", "Si", "Si", "Si", "Si", "Si", "Si", "Si", "Si", "Si", "Si", "Si", "Si", "Pd", "Pd", "Pd", "Pd", "Pd", "Pd", "Pd", "Pd", "Pd", "Pd", "Pd", "Pd", "Si", "Si", "Si", "Si", "Si", "Si", "Si", "Si", "Si", "Si", "Si", "Si", "Pd", "Pd", "Pd", "Pd", "Pd", "Pd"], "cartesian_positions_angstrom": [[-3.969, 3.1, -16.438], [-7.22, 3.104, -16.426], [-13.605, 3.114, -16.4], [-0.718, 3.107, -16.405], [-16.832, 3.109, -16.389], [-10.422, 3.108, -16.378], [-5.594, 4.844, -15.531], [-2.354, 4.85, -15.519], [-15.22, 4.857, -15.485], [-12.006, 4.865, -15.475], [-8.815, 4.861, -15.49], [-18.417, 4.866, -15.482], [-13.62, 1.354, -14.683], [-3.982, 1.332, -14.645], [-0.772, 1.354, -14.623], [-16.82, 1.363, -14.641], [-7.177, 1.34, -14.64], [-10.403, 1.368, -14.608], [-5.582, 2.989, -14.059], [-2.374, 2.996, -14.04], [-8.797, 3.014, -13.974], [-18.392, 3.025, -13.938], [-12.077, 3.029, -13.94], [-15.188, 3.029, -13.972], [-15.199, 0.291, -13.25], [-12.047, 0.304, -13.234], [-18.432, 0.313, -13.216], [-8.753, 0.314, -13.21], [-2.417, 0.302, -13.216], [-5.558, 0.288, -13.216], [-3.868, 4.349, -11.628], [-7.666, 4.255, -11.609], [-0.042, 4.172, -11.609], [-11.52, 4.075, -11.584], [-13.458, 2.699, -11.543], [-15.424, 4.026, -11.573], [-2.003, 2.763, -11.575], [-9.543, 2.728, -11.54], [-17.408, 2.718, -11.522], [-5.742, 2.787, -11.58], [-13.484, 1.316, -9.639], [-5.78, 1.436, -9.623], [-17.34, 1.332, -9.626], [-1.925, 1.412, -9.627], [-9.631, 1.363, -9.621], [-3.859, 5.518, -9.603], [-19.28, 5.463, -9.622], [-7.692, 5.489, -9.606], [-11.551, 5.434, -9.632], [-15.413, 5.42, -9.642], [-13.485, 2.712, -7.723], [-17.341, 2.725, -7.713], [-9.631, 2.739, -7.704], [-1.925, 2.757, -7.696], [-5.779, 2.768, -7.689], [-3.85, 4.121, -7.699], [-7.709, 4.111, -7.692], [0.006, 4.099, -7.698], [-11.562, 4.083, -7.701], [-15.411, 4.076, -7.705], [-11.562, 0.001, -5.779], [-13.487, 1.361, -5.783], [-7.708, 0.013, -5.77], [-9.637, 1.368, -5.779], [-3.851, 0.014, -5.771], [-5.78, 1.373, -5.779], [0.004, 0.008, -5.775], [-1.923, 1.372, -5.78], [-15.412, -0.002, -5.782], [-17.337, 1.364, -5.781], [-9.634, 2.725, -3.854], [-11.561, 4.088, -3.854], [-5.781, 2.725, -3.854], [-7.708, 4.088, -3.854], [-1.927, 2.725, -3.854], [-3.854, 4.088, -3.854], [-17.342, 2.725, -3.854], [0.0, 4.088, -3.854], [-13.488, 2.725, -3.854], [-15.415, 4.088, -3.854], [-7.708, 0.0, -1.927], [-9.634, 1.362, -1.927], [-3.854, 0.0, -1.927], [-5.781, 1.362, -1.927], [-19.269, 0.0, -1.927], [-1.927, 1.362, -1.927], [-15.415, 0.0, -1.927], [-17.342, 1.362, -1.927], [-11.561, 0.0, -1.927], [-13.488, 1.362, -1.927], [-5.781, 2.725, 0.0], [-7.708, 4.088, 0.0], [-1.927, 2.725, 0.0], [-3.854, 4.088, 0.0], [-17.342, 2.725, 0.0], [0.0, 4.088, 0.0], [-13.488, 2.725, 0.0], [-15.415, 4.088, 0.0], [-9.634, 2.725, 0.0], [-11.561, 4.088, 0.0], [-3.854, 0.0, 1.927], [-5.781, 1.362, 1.927], [-19.269, 0.0, 1.927], [-1.927, 1.362, 1.927], [-15.415, 0.0, 1.927], [-17.342, 1.362, 1.927], [-11.561, 0.0, 1.927], [-13.488, 1.362, 1.927], [-7.708, 0.0, 1.927], [-9.634, 1.362, 1.927], [-1.927, 2.725, 3.854], [-3.854, 4.088, 3.854], [-17.342, 2.725, 3.854], [0.0, 4.088, 3.854], [-13.488, 2.725, 3.854], [-15.415, 4.088, 3.854], [-9.634, 2.725, 3.854], [-11.561, 4.088, 3.854], [-5.781, 2.725, 3.854], [-7.708, 4.088, 3.854], [-0.004, 0.012, 5.767], [-1.932, 1.366, 5.776], [-15.416, 0.012, 5.768], [-17.344, 1.37, 5.775], [-11.562, 0.005, 5.773], [-13.488, 1.368, 5.775], [-7.709, -0.004, 5.78], [-9.634, 1.361, 5.777], [-3.858, 0.001, 5.776], [-5.784, 1.359, 5.779], [-7.709, 4.07, 7.697], [-3.86, 4.081, 7.694], [-11.561, 4.091, 7.692], [-19.275, 4.108, 7.686], [-15.417, 4.114, 7.689], [-17.346, 2.764, 7.682], [-13.491, 2.75, 7.69], [-1.93, 2.74, 7.697], [-9.639, 2.719, 7.708], [-5.783, 2.71, 7.716], [-7.711, 5.414, 9.631], [-3.85, 5.435, 9.621], [-11.577, 5.452, 9.616], [0.009, 5.49, 9.595], [-15.428, 5.507, 9.593], [-17.347, 1.432, 9.614], [-1.93, 1.365, 9.612], [-9.639, 1.32, 9.616], [-13.493, 1.397, 9.614], [-5.784, 1.311, 9.627], [-1.844, 2.732, 11.528], [-17.323, 2.783, 11.566], [-9.699, 2.708, 11.507], [-13.577, 2.744, 11.557], [-7.718, 4.014, 11.555], [-5.748, 2.695, 11.527], [-3.818, 4.085, 11.573], [-11.612, 4.142, 11.591], [-19.234, 4.271, 11.601], [-15.442, 4.332, 11.614], [-17.204, 0.279, 13.194], [-14.057, 0.31, 13.192], [-1.12, 0.31, 13.188], [-10.805, 0.313, 13.195], [-4.418, 0.307, 13.206], [-7.578, 0.288, 13.229], [-4.448, 3.028, 13.914], [-7.568, 3.027, 13.953], [-10.761, 3.028, 13.911], [-1.162, 3.007, 13.963], [-14.021, 3.002, 14.01], [-17.223, 2.983, 14.04], [-2.774, 1.366, 14.582], [-12.415, 1.361, 14.602], [-9.194, 1.36, 14.622], [-18.816, 1.333, 14.618], [-15.626, 1.33, 14.624], [-5.992, 1.354, 14.655], [-10.797, 4.868, 15.453], [-4.384, 4.867, 15.449], [-1.189, 4.857, 15.471], [-7.595, 4.856, 15.462], [-13.997, 4.856, 15.491], [-17.231, 4.842, 15.508], [-2.805, 3.109, 16.354], [-9.209, 3.113, 16.359], [-12.373, 3.112, 16.378], [-5.972, 3.115, 16.374], [-18.865, 3.105, 16.4], [-15.608, 3.103, 16.415], [-15.618, 0.371, 17.106], [-18.843, 0.372, 17.106], [-2.783, 0.373, 17.094], [-5.992, 0.382, 17.097], [-9.191, 0.379, 17.095], [-12.401, 0.376, 17.106], [-17.238, 2.12, 17.945], [-1.203, 2.118, 17.942], [-4.381, 2.119, 17.947], [-7.593, 2.127, 17.932], [-10.789, 2.12, 17.95], [-13.992, 2.123, 17.949], [-15.627, 4.041, 18.747], [-18.843, 4.044, 18.738], [-2.778, 4.041, 18.73], [-5.982, 4.051, 18.735], [-9.197, 4.045, 18.73], [-12.408, 4.048, 18.741], [-17.232, 0.331, 19.582], [-1.189, 0.333, 19.588], [-4.377, 0.334, 19.586], [-7.595, 0.337, 19.577], [-10.792, 0.332, 19.584], [-14.018, 0.33, 19.584], [-17.243, 3.056, 20.346], [-1.174, 3.059, 20.348], [-4.388, 3.062, 20.348], [-7.584, 3.058, 20.337], [-10.798, 3.058, 20.345], [-14.014, 3.055, 20.349], [-15.626, 1.322, 21.188], [-18.84, 1.317, 21.2], [-2.781, 1.327, 21.198], [-5.991, 1.321, 21.194], [-9.194, 1.32, 21.195], [-12.406, 1.317, 21.189], [-17.262, 4.848, 21.984], [-1.174, 4.848, 21.989], [-4.388, 4.852, 21.993], [-7.578, 4.842, 21.978], [-10.781, 4.848, 21.99], [-14.028, 4.846, 21.986], [-15.638, 3.1, 22.826], [-18.844, 3.1, 22.834], [-2.782, 3.111, 22.834], [-5.982, 3.105, 22.835], [-9.194, 3.101, 22.826], [-12.409, 3.098, 22.828]]}}, {"contact_face": "(010)", "contact_strains_percent": [4.8, -2.4], "area_angstrom2": 105.0, "formula": "Ga65P66Pd55Si51", "electron_barrier_eV": 1.33, "hole_barrier_eV": 0.9, "interface_energy_J_per_m2": 0.94, "k_mesh": [6, 2, 1], "largest_force_eV_per_angstrom": 0.116, "relaxation_settled": true, "thickest_mixed_layer_angstrom": 0.8, "contact_atoms": 106, "contact_atoms_over_3.6_angstrom_from_the_semiconductors": 79, "structure_from_the_learned_potential": {"lattice_angstrom": [[0.0, 5.45, 0.0], [-19.269, 0.0, 0.0], [0.105, 0.007, 40.57]], "species": ["Pd", "Si", "Pd", "Si", "Si", "Pd", "Si", "Pd", "Si", "Si", "Pd", "Pd", "Pd", "Pd", "Pd", "Pd", "Pd", "Pd", "P", "Si", "Si", "Si", "Si", "Pd", "P", "Ga", "P", "Ga", "P", "Ga", "P", "P", "Ga", "Ga", "P", "Ga", "P", "P", "Ga", "P", "Ga", "P", "Ga", "Ga", "Ga", "Ga", "Ga", "Ga", "Ga", "P", "P", "P", "P", "P", "Ga", "P", "Ga", "P", "Ga", "P", "Ga", "P", "Ga", "P", "Ga", "P", "Ga", "P", "Ga", "P", "Ga", "P", "Ga", "P", "Ga", "P", "Ga", "P", "Ga", "P", "Ga", "P", "Ga", "P", "Ga", "P", "Ga", "P", "Ga", "P", "Ga", "P", "Ga", "P", "Ga", "P", "Ga", "P", "Ga", "P", "Ga", "P", "Ga", "P", "Ga", "P", "Ga", "P", "Ga", "P", "Ga", "P", "Ga", "P", "Ga", "P", "Ga", "P", "Ga", "P", "Ga", "P", "Ga", "P", "P", "P", "P", "P", "P", "Ga", "Ga", "Ga", "Ga", "Ga", "Ga", "Ga", "Ga", "P", "P", "Ga", "P", "P", "Ga", "P", "Ga", "Ga", "P", "P", "Ga", "P", "Ga", "P", "P", "Ga", "Si", "Si", "Si", "Pd", "Pd", "Si", "Si", "Pd", "Pd", "Pd", "Pd", "Pd", "Si", "Si", "Si", "Si", "Si", "Pd", "Si", "Pd", "Pd", "Pd", "Pd", "Si", "Si", "Si", "Pd", "Pd", "Pd", "Si", "Si", "Si", "Pd", "Pd", "Pd", "Pd", "Pd", "Pd", "Si", "Si", "Si", "Si", "Si", "Si", "Pd", "Pd", "Pd", "Si", "Si", "Si", "Pd", "Pd", "Pd", "Si", "Si", "Si", "Pd", "Pd", "Pd", "Pd", "Pd", "Pd", "Si", "Si", "Si", "Si", "Si", "Si", "Pd", "Pd", "Pd", "Si", "Si", "Si", "Pd", "Pd", "Pd", "Si", "Si", "Si", "Pd", "Pd", "Pd"], "cartesian_positions_angstrom": [[-17.305, 2.59, -15.522], [-5.963, 0.69, -15.298], [-16.565, 5.382, -15.388], [-15.047, 3.522, -15.233], [-18.884, 0.771, -15.326], [-3.533, 5.225, -15.375], [-1.91, 3.41, -15.314], [-4.287, 2.514, -15.33], [-12.508, 0.713, -15.171], [-8.512, 3.436, -15.146], [-10.876, 2.552, -15.23], [-10.112, 5.28, -15.111], [-13.435, 2.482, -13.864], [-6.766, 2.429, -13.845], [-1.034, 5.106, -13.81], [-0.374, 2.419, -13.74], [-14.227, 5.23, -13.674], [-7.471, 5.141, -13.679], [-15.83, 1.627, -13.704], [-11.876, 4.287, -13.623], [-5.118, 4.146, -13.684], [-2.569, 1.46, -13.689], [-9.14, 1.502, -13.57], [-4.698, 0.87, -12.913], [-19.226, 4.115, -11.854], [-17.106, 2.792, -11.807], [-15.263, 4.277, -11.648], [-1.992, 2.812, -11.595], [-3.987, 4.189, -11.573], [-9.566, 2.622, -11.471], [-7.756, 4.118, -11.504], [-11.469, 4.001, -11.429], [-13.502, 2.819, -11.301], [-5.884, 2.707, -11.335], [-17.32, 1.424, -9.803], [-19.229, 5.459, -9.82], [-1.915, 1.378, -9.714], [-13.476, 1.317, -9.552], [-15.431, 5.471, -9.652], [-9.599, 1.349, -9.524], [-11.514, 5.486, -9.571], [-5.808, 1.333, -9.485], [-3.862, 5.52, -9.6], [-7.714, 5.412, -9.557], [-17.356, 2.72, -7.797], [-1.884, 2.722, -7.753], [-13.499, 2.737, -7.672], [-9.63, 2.73, -7.636], [-5.767, 2.746, -7.62], [-19.255, 4.125, -7.814], [-15.435, 4.088, -7.73], [-3.821, 4.078, -7.719], [-11.562, 4.078, -7.681], [-7.702, 4.072, -7.633], [-11.573, 0.006, -5.767], [-13.504, 1.355, -5.767], [-7.701, 0.016, -5.75], [-9.64, 1.349, -5.746], [-3.818, -0.003, -5.785], [-5.756, 1.345, -5.745], [0.014, -0.01, -5.817], [-1.902, 1.373, -5.804], [-15.438, -0.005, -5.792], [-17.349, 1.381, -5.825], [-9.634, 2.725, -3.854], [-11.561, 4.088, -3.854], [-5.781, 2.725, -3.854], [-7.708, 4.088, -3.854], [-1.927, 2.725, -3.854], [-3.854, 4.088, -3.854], [-17.342, 2.725, -3.854], [0.0, 4.088, -3.854], [-13.488, 2.725, -3.854], [-15.415, 4.088, -3.854], [-7.708, 0.0, -1.927], [-9.634, 1.362, -1.927], [-3.854, 0.0, -1.927], [-5.781, 1.362, -1.927], [-19.269, 0.0, -1.927], [-1.927, 1.362, -1.927], [-15.415, 0.0, -1.927], [-17.342, 1.362, -1.927], [-11.561, 0.0, -1.927], [-13.488, 1.362, -1.927], [-5.781, 2.725, 0.0], [-7.708, 4.088, 0.0], [-1.927, 2.725, 0.0], [-3.854, 4.088, 0.0], [-17.342, 2.725, 0.0], [0.0, 4.088, 0.0], [-13.488, 2.725, 0.0], [-15.415, 4.088, 0.0], [-9.634, 2.725, 0.0], [-11.561, 4.088, 0.0], [-3.854, 0.0, 1.927], [-5.781, 1.362, 1.927], [-19.269, 0.0, 1.927], [-1.927, 1.362, 1.927], [-15.415, 0.0, 1.927], [-17.342, 1.362, 1.927], [-11.561, 0.0, 1.927], [-13.488, 1.362, 1.927], [-7.708, 0.0, 1.927], [-9.634, 1.362, 1.927], [-1.927, 2.725, 3.854], [-3.854, 4.088, 3.854], [-17.342, 2.725, 3.854], [0.0, 4.088, 3.854], [-13.488, 2.725, 3.854], [-15.415, 4.088, 3.854], [-9.634, 2.725, 3.854], [-11.561, 4.088, 3.854], [-5.781, 2.725, 3.854], [-7.708, 4.088, 3.854], [0.004, -0.014, 5.816], [-1.915, 1.367, 5.8], [-15.445, -0.009, 5.794], [-17.357, 1.373, 5.815], [-11.582, 0.008, 5.765], [-13.513, 1.355, 5.765], [-7.704, 0.011, 5.753], [-9.645, 1.346, 5.744], [-3.83, -0.01, 5.793], [-5.764, 1.345, 5.756], [-7.712, 4.059, 7.63], [-11.58, 4.081, 7.677], [-15.451, 4.084, 7.73], [-3.838, 4.071, 7.734], [-19.267, 4.108, 7.797], [-9.651, 2.734, 7.629], [-5.772, 2.728, 7.649], [-13.516, 2.735, 7.672], [-1.899, 2.709, 7.752], [-17.369, 2.707, 7.785], [-7.742, 5.423, 9.529], [-11.541, 5.482, 9.574], [-3.873, 5.485, 9.639], [-5.821, 1.31, 9.527], [-9.626, 1.353, 9.512], [-15.459, 5.472, 9.651], [-13.503, 1.319, 9.552], [-1.924, 1.333, 9.685], [-19.233, 5.432, 9.804], [-17.344, 1.422, 9.786], [-13.558, 2.822, 11.303], [-5.945, 2.772, 11.3], [-11.495, 3.973, 11.425], [-7.798, 4.159, 11.485], [-9.578, 2.618, 11.461], [-3.987, 4.087, 11.539], [-2.035, 2.7, 11.592], [-15.309, 4.294, 11.655], [-0.01, 4.061, 11.809], [-17.149, 2.749, 11.827], [-4.999, 4.253, 13.602], [-15.783, 1.601, 13.634], [-9.018, 1.525, 13.536], [-7.37, 5.177, 13.612], [-14.174, 5.228, 13.649], [-11.79, 4.296, 13.625], [-2.518, 1.49, 13.68], [-0.242, 2.436, 13.732], [-0.98, 5.122, 13.762], [-6.627, 2.466, 13.799], [-13.364, 2.474, 13.842], [-10.0, 5.295, 15.079], [-12.414, 0.717, 15.135], [-8.407, 3.456, 15.087], [-18.774, 0.758, 15.26], [-1.821, 3.431, 15.252], [-5.824, 0.712, 15.167], [-4.191, 2.539, 15.255], [-14.912, 3.547, 15.253], [-10.779, 2.566, 15.208], [-3.463, 5.265, 15.285], [-16.463, 5.368, 15.402], [-17.172, 2.584, 15.504], [-18.0, 4.346, 16.969], [-11.541, 4.329, 16.854], [-5.129, 4.3, 16.897], [-13.208, 2.507, 16.874], [-6.772, 2.489, 16.833], [-0.342, 2.505, 17.036], [-15.57, 1.578, 16.988], [-9.182, 1.569, 16.83], [-2.723, 1.591, 16.977], [-13.933, 5.229, 16.939], [-7.539, 5.208, 16.789], [-1.106, 5.224, 16.963], [-16.361, 5.281, 18.646], [-9.961, 5.278, 18.546], [-3.588, 5.273, 18.589], [-14.719, 3.475, 18.591], [-8.323, 3.47, 18.516], [-1.963, 3.465, 18.622], [-12.352, 0.752, 18.566], [-6.03, 0.736, 18.535], [-18.785, 0.731, 18.619], [-17.154, 2.556, 18.629], [-10.732, 2.556, 18.52], [-4.379, 2.544, 18.587], [-17.987, 4.315, 20.264], [-11.501, 4.308, 20.258], [-5.192, 4.315, 20.254], [-13.127, 2.51, 20.257], [-6.808, 2.495, 20.255], [-0.344, 2.5, 20.264], [-15.527, 1.618, 20.268], [-9.204, 1.596, 20.263], [-2.783, 1.586, 20.256], [-13.902, 5.239, 20.265], [-7.573, 5.224, 20.257], [-1.144, 5.227, 20.261], [-16.352, 5.282, 21.884], [-9.978, 5.277, 21.967], [-3.586, 5.268, 21.921], [-14.702, 3.478, 21.944], [-8.338, 3.463, 21.988], [-1.96, 3.462, 21.896], [-12.371, 0.758, 21.978], [-6.027, 0.731, 21.971], [-18.77, 0.73, 21.893], [-17.145, 2.56, 21.908], [-10.749, 2.555, 22.012], [-4.376, 2.539, 21.92], [-17.961, 4.355, 23.58], [-11.545, 4.326, 23.677], [-5.129, 4.293, 23.614], [-13.224, 2.511, 23.702], [-6.769, 2.481, 23.673], [-0.329, 2.51, 23.486], [-15.574, 1.584, 23.546], [-9.196, 1.57, 23.691], [-2.704, 1.58, 23.526], [-13.941, 5.233, 23.612], [-7.574, 5.196, 23.703], [-1.08, 5.225, 23.54]]}, "structure_relaxed_in_r2scan": {"lattice_angstrom": [[0.0, 5.45, 0.0], [-19.269, 0.0, 0.0], [0.098, 0.01, 40.653]], "species": ["Pd", "Si", "Pd", "Si", "Si", "Pd", "Si", "Pd", "Si", "Si", "Pd", "Pd", "Pd", "Pd", "Pd", "Pd", "Pd", "Pd", "P", "Si", "Si", "Si", "Si", "Pd", "P", "Ga", "P", "Ga", "P", "Ga", "P", "P", "Ga", "Ga", "P", "Ga", "P", "P", "Ga", "P", "Ga", "P", "Ga", "Ga", "Ga", "Ga", "Ga", "Ga", "Ga", "P", "P", "P", "P", "P", "Ga", "P", "Ga", "P", "Ga", "P", "Ga", "P", "Ga", "P", "Ga", "P", "Ga", "P", "Ga", "P", "Ga", "P", "Ga", "P", "Ga", "P", "Ga", "P", "Ga", "P", "Ga", "P", "Ga", "P", "Ga", "P", "Ga", "P", "Ga", "P", "Ga", "P", "Ga", "P", "Ga", "P", "Ga", "P", "Ga", "P", "Ga", "P", "Ga", "P", "Ga", "P", "Ga", "P", "Ga", "P", "Ga", "P", "Ga", "P", "Ga", "P", "Ga", "P", "Ga", "P", "Ga", "P", "Ga", "P", "P", "P", "P", "P", "P", "Ga", "Ga", "Ga", "Ga", "Ga", "Ga", "Ga", "Ga", "P", "P", "Ga", "P", "P", "Ga", "P", "Ga", "Ga", "P", "P", "Ga", "P", "Ga", "P", "P", "Ga", "Si", "Si", "Si", "Pd", "Pd", "Si", "Si", "Pd", "Pd", "Pd", "Pd", "Pd", "Si", "Si", "Si", "Si", "Si", "Pd", "Si", "Pd", "Pd", "Pd", "Pd", "Si", "Si", "Si", "Pd", "Pd", "Pd", "Si", "Si", "Si", "Pd", "Pd", "Pd", "Pd", "Pd", "Pd", "Si", "Si", "Si", "Si", "Si", "Si", "Pd", "Pd", "Pd", "Si", "Si", "Si", "Pd", "Pd", "Pd", "Si", "Si", "Si", "Pd", "Pd", "Pd", "Pd", "Pd", "Pd", "Si", "Si", "Si", "Si", "Si", "Si", "Pd", "Pd", "Pd", "Si", "Si", "Si", "Pd", "Pd", "Pd", "Si", "Si", "Si", "Pd", "Pd", "Pd"], "cartesian_positions_angstrom": [[-17.313, 2.613, -15.531], [-5.971, 0.695, -15.297], [-16.568, 5.402, -15.455], [-15.058, 3.532, -15.278], [-18.882, 0.807, -15.37], [-3.535, 5.227, -15.381], [-1.904, 3.405, -15.307], [-4.278, 2.516, -15.33], [-12.477, 0.727, -15.143], [-8.488, 3.454, -15.168], [-10.854, 2.561, -15.174], [-10.114, 5.28, -15.16], [-13.475, 2.476, -13.884], [-6.762, 2.431, -13.86], [-0.987, 5.12, -13.853], [-0.34, 2.427, -13.705], [-14.245, 5.228, -13.707], [-7.459, 5.138, -13.663], [-15.847, 1.63, -13.728], [-11.9, 4.29, -13.602], [-5.122, 4.172, -13.707], [-2.542, 1.447, -13.707], [-9.117, 1.492, -13.57], [-4.652, 0.869, -12.882], [-19.262, 4.094, -11.868], [-17.107, 2.776, -11.839], [-15.271, 4.266, -11.646], [-2.05, 2.798, -11.592], [-4.038, 4.166, -11.554], [-9.582, 2.616, -11.479], [-7.771, 4.108, -11.474], [-11.467, 4.021, -11.412], [-13.493, 2.807, -11.338], [-5.917, 2.663, -11.347], [-17.322, 1.428, -9.818], [-19.233, 5.462, -9.833], [-1.928, 1.369, -9.71], [-13.48, 1.323, -9.57], [-15.431, 5.471, -9.656], [-9.61, 1.356, -9.519], [-11.521, 5.488, -9.56], [-5.829, 1.324, -9.47], [-3.88, 5.505, -9.598], [-7.733, 5.406, -9.54], [-17.36, 2.721, -7.806], [-1.89, 2.72, -7.754], [-13.503, 2.74, -7.684], [-9.638, 2.73, -7.632], [-5.777, 2.746, -7.619], [-19.258, 4.126, -7.824], [-15.438, 4.092, -7.735], [-3.828, 4.074, -7.714], [-11.566, 4.08, -7.675], [-7.712, 4.07, -7.624], [-11.577, 0.004, -5.766], [-13.508, 1.358, -5.772], [-7.704, 0.016, -5.748], [-9.644, 1.348, -5.743], [-3.821, -0.005, -5.786], [-5.759, 1.345, -5.742], [0.011, -0.012, -5.823], [-1.903, 1.372, -5.802], [-15.441, -0.004, -5.794], [-17.354, 1.381, -5.828], [-9.634, 2.725, -3.854], [-11.561, 4.088, -3.854], [-5.781, 2.725, -3.854], [-7.708, 4.088, -3.854], [-1.927, 2.725, -3.854], [-3.854, 4.088, -3.854], [-17.342, 2.725, -3.854], [0.0, 4.088, -3.854], [-13.488, 2.725, -3.854], [-15.415, 4.088, -3.854], [-7.708, 0.0, -1.927], [-9.634, 1.362, -1.927], [-3.854, 0.0, -1.927], [-5.781, 1.362, -1.927], [-19.269, 0.0, -1.927], [-1.927, 1.362, -1.927], [-15.415, 0.0, -1.927], [-17.342, 1.362, -1.927], [-11.561, 0.0, -1.927], [-13.488, 1.362, -1.927], [-5.781, 2.725, 0.0], [-7.708, 4.088, 0.0], [-1.927, 2.725, 0.0], [-3.854, 4.088, 0.0], [-17.342, 2.725, 0.0], [0.0, 4.088, 0.0], [-13.488, 2.725, 0.0], [-15.415, 4.088, 0.0], [-9.634, 2.725, 0.0], [-11.561, 4.088, 0.0], [-3.854, 0.0, 1.927], [-5.781, 1.362, 1.927], [-19.269, 0.0, 1.927], [-1.927, 1.362, 1.927], [-15.415, 0.0, 1.927], [-17.342, 1.362, 1.927], [-11.561, 0.0, 1.927], [-13.488, 1.362, 1.927], [-7.708, 0.0, 1.927], [-9.634, 1.362, 1.927], [-1.927, 2.725, 3.854], [-3.854, 4.088, 3.854], [-17.342, 2.725, 3.854], [0.0, 4.088, 3.854], [-13.488, 2.725, 3.854], [-15.415, 4.088, 3.854], [-9.634, 2.725, 3.854], [-11.561, 4.088, 3.854], [-5.781, 2.725, 3.854], [-7.708, 4.088, 3.854], [0.005, -0.014, 5.818], [-1.913, 1.366, 5.796], [-15.446, -0.007, 5.792], [-17.358, 1.376, 5.818], [-11.586, 0.008, 5.759], [-13.515, 1.359, 5.771], [-7.705, 0.011, 5.747], [-9.648, 1.343, 5.736], [-3.83, -0.012, 5.79], [-5.764, 1.343, 5.752], [-7.717, 4.052, 7.614], [-11.581, 4.084, 7.664], [-15.451, 4.09, 7.731], [-3.841, 4.065, 7.72], [-19.267, 4.112, 7.805], [-9.657, 2.734, 7.615], [-5.779, 2.726, 7.647], [-13.516, 2.743, 7.68], [-1.901, 2.711, 7.744], [-17.369, 2.712, 7.791], [-7.754, 5.412, 9.501], [-11.538, 5.492, 9.547], [-3.882, 5.47, 9.618], [-5.834, 1.292, 9.511], [-9.624, 1.358, 9.494], [-15.452, 5.48, 9.645], [-13.497, 1.329, 9.568], [-1.935, 1.328, 9.672], [-19.237, 5.442, 9.809], [-17.343, 1.431, 9.797], [-13.534, 2.823, 11.332], [-5.98, 2.726, 11.294], [-11.472, 4.001, 11.378], [-7.805, 4.155, 11.447], [-9.579, 2.618, 11.447], [-4.038, 4.057, 11.502], [-2.074, 2.702, 11.569], [-15.311, 4.284, 11.638], [-0.045, 4.06, 11.815], [-17.146, 2.736, 11.857], [-4.982, 4.278, 13.579], [-15.788, 1.591, 13.679], [-8.992, 1.517, 13.506], [-7.344, 5.182, 13.588], [-14.195, 5.23, 13.674], [-11.81, 4.288, 13.571], [-2.5, 1.453, 13.651], [-0.213, 2.434, 13.678], [-0.928, 5.137, 13.799], [-6.619, 2.472, 13.791], [-13.394, 2.474, 13.865], [-9.999, 5.297, 15.096], [-12.368, 0.733, 15.064], [-8.377, 3.476, 15.08], [-18.764, 0.801, 15.288], [-1.821, 3.417, 15.208], [-5.821, 0.724, 15.159], [-4.174, 2.544, 15.224], [-14.943, 3.556, 15.258], [-10.743, 2.576, 15.108], [-3.462, 5.263, 15.241], [-16.466, 5.388, 15.465], [-17.188, 2.606, 15.518], [-18.045, 4.333, 16.958], [-11.5, 4.274, 16.844], [-5.112, 4.287, 16.879], [-13.193, 2.506, 16.883], [-6.786, 2.495, 16.84], [-0.376, 2.5, 17.065], [-15.542, 1.604, 16.981], [-9.202, 1.588, 16.814], [-2.752, 1.575, 16.972], [-13.871, 5.23, 16.869], [-7.523, 5.219, 16.807], [-1.105, 5.227, 16.934], [-16.376, 5.295, 18.56], [-9.97, 5.276, 18.521], [-3.61, 5.276, 18.617], [-14.695, 3.52, 18.581], [-8.31, 3.486, 18.523], [-1.962, 3.499, 18.638], [-12.361, 0.767, 18.558], [-6.038, 0.759, 18.546], [-18.799, 0.756, 18.629], [-17.116, 2.568, 18.684], [-10.71, 2.549, 18.612], [-4.364, 2.544, 18.621], [-17.951, 4.323, 20.279], [-11.489, 4.324, 20.28], [-5.18, 4.304, 20.28], [-13.155, 2.522, 20.274], [-6.82, 2.5, 20.279], [-0.371, 2.512, 20.286], [-15.533, 1.564, 20.285], [-9.19, 1.556, 20.282], [-2.784, 1.567, 20.281], [-13.888, 5.241, 20.292], [-7.556, 5.222, 20.276], [-1.124, 5.235, 20.295], [-16.375, 5.294, 22.006], [-9.99, 5.272, 22.025], [-3.613, 5.271, 21.951], [-14.675, 3.52, 21.998], [-8.327, 3.48, 22.023], [-1.958, 3.491, 21.934], [-12.378, 0.778, 22.027], [-6.035, 0.752, 22.004], [-18.778, 0.757, 21.932], [-17.111, 2.572, 21.891], [-10.72, 2.547, 21.963], [-4.359, 2.543, 21.934], [-18.0, 4.346, 23.65], [-11.517, 4.278, 23.73], [-5.128, 4.276, 23.689], [-13.214, 2.505, 23.748], [-6.802, 2.482, 23.702], [-0.352, 2.508, 23.514], [-15.567, 1.613, 23.603], [-9.227, 1.576, 23.758], [-2.731, 1.569, 23.586], [-13.897, 5.231, 23.701], [-7.562, 5.206, 23.712], [-1.082, 5.23, 23.599]]}}, {"contact_face": "(100)", "contact_strains_percent": [5.2, -5.7], "area_angstrom2": 84.0, "formula": "Ga56P56Pd51Si41", "electron_barrier_eV": 1.44, "hole_barrier_eV": 0.8, "interface_energy_J_per_m2": 0.92, "k_mesh": [4, 2, 1], "largest_force_eV_per_angstrom": 0.108, "relaxation_settled": true, "thickest_mixed_layer_angstrom": 0.0, "contact_atoms": 92, "contact_atoms_over_3.6_angstrom_from_the_semiconductors": 66, "structure_from_the_learned_potential": {"lattice_angstrom": [[3.854, 5.45, 0.0], [-11.561, 5.45, 0.0], [-5.64, 2.78, 43.366]], "species": ["Pd", "Pd", "Pd", "Pd", "Pd", "Pd", "Pd", "Pd", "Si", "Si", "Si", "Si", "Si", "Si", "Si", "Si", "Pd", "Pd", "Pd", "Pd", "Pd", "Pd", "Pd", "Pd", "Pd", "Pd", "P", "Ga", "P", "P", "Ga", "P", "Ga", "Ga", "Ga", "Ga", "Ga", "P", "Ga", "P", "P", "P", "P", "P", "P", "P", "Ga", "Ga", "Ga", "Ga", "Ga", "Ga", "Ga", "Ga", "P", "P", "P", "P", "Ga", "P", "Ga", "P", "Ga", "P", "Ga", "P", "Ga", "P", "Ga", "P", "Ga", "P", "Ga", "P", "Ga", "P", "Ga", "P", "Ga", "P", "Ga", "P", "Ga", "P", "Ga", "P", "Ga", "P", "Ga", "P", "Ga", "P", "Ga", "P", "Ga", "P", "Ga", "P", "Ga", "P", "Ga", "P", "Ga", "P", "Ga", "P", "Ga", "P", "Ga", "P", "Ga", "P", "Ga", "P", "P", "P", "P", "P", "Ga", "Ga", "Ga", "Ga", "Ga", "Ga", "Ga", "P", "Ga", "P", "P", "P", "P", "Ga", "P", "Ga", "Ga", "P", "Ga", "P", "Pd", "Si", "Pd", "Pd", "Pd", "Pd", "Pd", "Pd", "Pd", "Pd", "Si", "Si", "Si", "Si", "Si", "Si", "Si", "Si", "Pd", "Pd", "Pd", "Pd", "Pd", "Pd", "Pd", "Pd", "Si", "Si", "Si", "Si", "Si", "Si", "Si", "Si", "Pd", "Pd", "Pd", "Pd", "Pd", "Pd", "Pd", "Pd", "Si", "Si", "Si", "Si", "Si", "Si", "Si", "Si", "Pd", "Pd", "Pd", "Pd", "Pd", "Pd", "Pd", "Pd", "Si", "Si", "Si", "Si", "Si", "Si", "Si", "Si"], "cartesian_positions_angstrom": [[-4.23, 3.84, -18.532], [-2.237, 6.56, -18.508], [-8.134, 4.986, -18.468], [-7.111, 10.651, -18.424], [-6.178, 7.79, -18.421], [-9.02, 7.919, -18.402], [-1.425, 3.578, -18.35], [0.592, 6.432, -18.354], [-4.402, 6.207, -17.481], [-6.372, 3.443, -17.415], [0.35, 2.157, -17.306], [2.29, 4.724, -17.26], [-1.109, 5.439, -16.612], [-7.853, 6.795, -16.533], [-3.165, 2.789, -16.519], [-6.057, 9.575, -16.388], [-4.757, 4.501, -15.876], [-2.727, 7.086, -15.831], [-5.645, 7.237, -15.767], [0.006, 0.385, -15.776], [-7.692, 4.559, -15.737], [-9.563, 8.284, -15.653], [0.996, 5.853, -15.586], [-0.982, 3.289, -15.504], [-7.07, 8.948, -14.31], [-3.664, 2.692, -14.162], [-1.585, 1.602, -13.768], [-0.364, 5.099, -13.626], [-9.497, 7.054, -13.551], [-1.987, 6.812, -13.568], [-3.95, 5.368, -13.596], [-5.839, 6.811, -13.44], [-7.763, 5.46, -13.405], [-11.337, 5.687, -13.22], [-1.905, 2.713, -11.606], [-1.964, 8.135, -11.594], [-9.614, 8.251, -11.555], [-3.868, 4.045, -11.596], [-5.737, 8.182, -11.522], [0.008, 4.111, -11.543], [-7.705, 4.087, -11.519], [-7.66, 9.573, -11.503], [-1.922, 1.362, -9.663], [-1.941, 6.803, -9.641], [-9.602, 6.856, -9.632], [-5.774, 6.796, -9.612], [-0.006, 5.477, -9.63], [-3.853, 5.426, -9.641], [-7.703, 5.454, -9.606], [-7.672, 10.958, -9.577], [-1.922, 2.727, -7.722], [-1.932, 8.167, -7.708], [-5.77, 8.171, -7.692], [-9.62, 8.198, -7.698], [0.004, 4.093, -7.715], [-3.855, 4.073, -7.709], [-7.706, 4.087, -7.688], [-7.688, 9.55, -7.69], [-7.705, 5.455, -5.771], [-5.776, 6.807, -5.772], [-3.85, 5.445, -5.782], [-1.926, 6.808, -5.779], [0.006, 0.012, -5.767], [-9.628, 6.821, -5.779], [0.003, 5.452, -5.781], [-1.924, 1.366, -5.787], [-5.781, 8.175, -3.854], [-7.708, 4.088, -3.854], [-5.781, 2.725, -3.854], [-3.854, 4.088, -3.854], [1.927, 2.725, -3.854], [-7.708, 9.538, -3.854], [-1.927, 2.725, -3.854], [0.0, 4.088, -3.854], [-7.708, 5.45, -1.927], [-5.781, 6.812, -1.927], [-3.854, 5.45, -1.927], [-1.927, 6.812, -1.927], [0.0, 0.0, -1.927], [-9.634, 6.812, -1.927], [0.0, 5.45, -1.927], [-1.927, 1.362, -1.927], [-5.781, 8.175, 0.0], [-7.708, 4.088, 0.0], [-1.927, 8.175, 0.0], [-3.854, 4.088, 0.0], [1.927, 2.725, 0.0], [-7.708, 9.538, 0.0], [-1.927, 2.725, 0.0], [0.0, 4.088, 0.0], [-7.708, 5.45, 1.927], [-5.781, 6.812, 1.927], [-3.854, 5.45, 1.927], [-1.927, 6.812, 1.927], [0.0, 0.0, 1.927], [-9.634, 6.812, 1.927], [0.0, 5.45, 1.927], [-1.927, 1.362, 1.927], [-5.781, 8.175, 3.854], [-7.708, 4.088, 3.854], [-5.781, 2.725, 3.854], [-3.854, 4.088, 3.854], [1.927, 2.725, 3.854], [-7.708, 9.538, 3.854], [-1.927, 2.725, 3.854], [0.0, 4.088, 3.854], [-7.715, 5.452, 5.77], [-5.785, 6.804, 5.777], [-3.85, 5.451, 5.788], [-1.925, 6.818, 5.784], [-0.007, 0.0, 5.773], [-9.646, 6.809, 5.767], [-0.005, 5.452, 5.791], [-1.93, 1.365, 5.783], [-7.729, 9.5, 7.67], [-7.713, 4.06, 7.671], [-3.845, 4.107, 7.731], [-0.01, 4.118, 7.739], [-9.672, 8.175, 7.688], [-1.917, 2.744, 7.705], [-1.91, 8.181, 7.716], [-5.792, 8.158, 7.71], [-7.761, 5.462, 9.549], [-7.713, 10.875, 9.578], [-3.838, 5.484, 9.674], [-9.678, 6.788, 9.577], [-0.004, 5.459, 9.717], [-1.926, 1.35, 9.643], [-5.802, 6.787, 9.642], [-1.917, 6.855, 9.67], [-7.817, 9.441, 11.471], [-1.892, 2.871, 11.445], [-7.767, 4.075, 11.493], [-1.874, 8.275, 11.552], [-9.742, 8.048, 11.575], [-3.787, 4.198, 11.66], [-5.905, 8.074, 11.626], [0.022, 4.165, 11.673], [-0.876, 0.69, 12.3], [-7.778, 5.822, 12.941], [-3.288, 5.279, 13.757], [-9.818, 6.741, 13.795], [-5.83, 6.74, 13.806], [-0.176, 5.091, 13.89], [-7.99, 9.441, 13.905], [-5.102, 9.35, 13.893], [-1.338, 7.811, 13.908], [-2.284, 2.418, 13.965], [-3.522, 7.575, 14.576], [-0.537, 0.867, 14.634], [1.408, 3.469, 14.71], [-5.343, 4.6, 14.714], [-1.887, 4.258, 15.423], [-6.741, 8.309, 15.557], [0.079, 6.821, 15.601], [-8.645, 5.538, 15.616], [-3.624, 5.764, 16.528], [-6.469, 5.976, 16.53], [-10.421, 7.057, 16.548], [-8.468, 9.953, 16.563], [-4.55, 8.612, 16.6], [0.248, 4.471, 16.614], [-5.582, 3.005, 16.623], [-1.64, 1.966, 16.643], [-8.236, 7.563, 17.505], [-1.47, 6.169, 17.546], [-6.289, 10.239, 17.556], [-3.411, 3.489, 17.542], [-0.02, 2.759, 18.407], [-4.831, 6.852, 18.37], [1.883, 5.533, 18.352], [-6.789, 4.164, 18.362], [-9.828, 6.624, 19.338], [-3.101, 5.266, 19.355], [-7.926, 9.336, 19.328], [-1.19, 8.0, 19.369], [-0.274, 5.108, 19.379], [-5.094, 9.175, 19.389], [-2.22, 2.378, 19.388], [-7.008, 6.46, 19.354], [1.462, 3.495, 20.337], [-3.36, 7.576, 20.351], [-0.458, 0.763, 20.324], [-5.277, 4.862, 20.348], [-1.919, 4.184, 21.189], [-6.724, 8.252, 21.172], [0.011, 6.907, 21.182], [-8.631, 5.524, 21.18], [-10.395, 7.137, 22.11], [-3.652, 5.787, 22.18], [-8.462, 9.854, 22.117], [-5.585, 3.054, 22.154], [0.265, 4.593, 22.161], [-4.557, 8.645, 22.196], [-1.658, 1.864, 22.141], [-6.462, 5.958, 22.185], [-8.212, 7.523, 23.14], [-1.48, 6.2, 23.172], [-6.271, 10.255, 23.134], [-3.417, 3.476, 23.16], [-0.052, 2.801, 23.947], [-4.874, 6.879, 24.042], [1.905, 5.509, 23.942], [-6.754, 4.116, 23.994]]}, "structure_relaxed_in_r2scan": {"lattice_angstrom": [[3.854, 5.45, 0.0], [-11.561, 5.45, 0.0], [-5.735, 2.781, 43.452]], "species": ["Pd", "Pd", "Pd", "Pd", "Pd", "Pd", "Pd", "Pd", "Si", "Si", "Si", "Si", "Si", "Si", "Si", "Si", "Pd", "Pd", "Pd", "Pd", "Pd", "Pd", "Pd", "Pd", "Pd", "Pd", "P", "Ga", "P", "P", "Ga", "P", "Ga", "Ga", "Ga", "Ga", "Ga", "P", "Ga", "P", "P", "P", "P", "P", "P", "P", "Ga", "Ga", "Ga", "Ga", "Ga", "Ga", "Ga", "Ga", "P", "P", "P", "P", "Ga", "P", "Ga", "P", "Ga", "P", "Ga", "P", "Ga", "P", "Ga", "P", "Ga", "P", "Ga", "P", "Ga", "P", "Ga", "P", "Ga", "P", "Ga", "P", "Ga", "P", "Ga", "P", "Ga", "P", "Ga", "P", "Ga", "P", "Ga", "P", "Ga", "P", "Ga", "P", "Ga", "P", "Ga", "P", "Ga", "P", "Ga", "P", "Ga", "P", "Ga", "P", "Ga", "P", "Ga", "P", "P", "P", "P", "P", "Ga", "Ga", "Ga", "Ga", "Ga", "Ga", "Ga", "P", "Ga", "P", "P", "P", "P", "Ga", "P", "Ga", "Ga", "P", "Ga", "P", "Pd", "Si", "Pd", "Pd", "Pd", "Pd", "Pd", "Pd", "Pd", "Pd", "Si", "Si", "Si", "Si", "Si", "Si", "Si", "Si", "Pd", "Pd", "Pd", "Pd", "Pd", "Pd", "Pd", "Pd", "Si", "Si", "Si", "Si", "Si", "Si", "Si", "Si", "Pd", "Pd", "Pd", "Pd", "Pd", "Pd", "Pd", "Pd", "Si", "Si", "Si", "Si", "Si", "Si", "Si", "Si", "Pd", "Pd", "Pd", "Pd", "Pd", "Pd", "Pd", "Pd", "Si", "Si", "Si", "Si", "Si", "Si", "Si", "Si"], "cartesian_positions_angstrom": [[-4.142, 3.844, -18.539], [-2.126, 6.602, -18.509], [-8.012, 4.975, -18.537], [-7.012, 10.612, -18.477], [-6.077, 7.727, -18.444], [-8.924, 7.969, -18.424], [-1.323, 3.604, -18.371], [0.693, 6.362, -18.382], [-4.267, 6.224, -17.46], [-6.28, 3.439, -17.404], [0.422, 2.162, -17.395], [2.44, 4.712, -17.272], [-0.978, 5.484, -16.581], [-7.79, 6.766, -16.493], [-3.018, 2.759, -16.526], [-5.989, 9.55, -16.409], [-4.628, 4.503, -15.881], [-2.585, 7.119, -15.791], [-5.545, 7.238, -15.754], [0.185, 0.415, -15.824], [-7.639, 4.524, -15.779], [-9.524, 8.243, -15.68], [1.172, 5.746, -15.59], [-0.892, 3.312, -15.526], [-7.13, 8.916, -14.374], [-3.925, 2.388, -14.344], [-1.722, 1.818, -13.712], [-0.363, 5.097, -13.658], [-9.638, 7.012, -13.601], [-2.125, 6.656, -13.463], [-4.118, 5.347, -13.547], [-5.965, 6.852, -13.408], [-7.86, 5.476, -13.479], [-11.592, 5.689, -13.313], [-1.962, 2.797, -11.55], [-2.031, 8.107, -11.585], [-9.689, 8.231, -11.581], [-3.964, 4.043, -11.548], [-5.801, 8.198, -11.506], [-0.017, 4.148, -11.528], [-7.757, 4.09, -11.564], [-7.744, 9.574, -11.549], [-1.947, 1.393, -9.649], [-1.988, 6.797, -9.629], [-9.642, 6.84, -9.66], [-5.819, 6.816, -9.603], [-0.028, 5.499, -9.621], [-3.914, 5.432, -9.632], [-7.735, 5.448, -9.638], [-7.72, 10.948, -9.611], [-1.937, 2.743, -7.711], [-1.96, 8.167, -7.706], [-5.798, 8.18, -7.688], [-9.646, 8.187, -7.719], [-0.008, 4.106, -7.713], [-3.883, 4.077, -7.703], [-7.729, 4.093, -7.702], [-7.719, 9.553, -7.706], [-7.719, 5.452, -5.778], [-5.79, 6.812, -5.771], [-3.865, 5.446, -5.78], [-1.937, 6.81, -5.778], [-0.006, 0.008, -5.776], [-9.64, 6.823, -5.787], [-0.004, 5.454, -5.778], [-1.931, 1.372, -5.786], [-5.781, 8.175, -3.854], [-7.708, 4.088, -3.854], [-5.781, 2.725, -3.854], [-3.854, 4.088, -3.854], [1.927, 2.725, -3.854], [-7.708, 9.538, -3.854], [-1.927, 2.725, -3.854], [0.0, 4.088, -3.854], [-7.708, 5.45, -1.927], [-5.781, 6.812, -1.927], [-3.854, 5.45, -1.927], [-1.927, 6.812, -1.927], [0.0, 0.0, -1.927], [-9.634, 6.812, -1.927], [0.0, 5.45, -1.927], [-1.927, 1.362, -1.927], [-5.781, 8.175, 0.0], [-7.708, 4.088, 0.0], [-1.927, 8.175, 0.0], [-3.854, 4.088, 0.0], [1.927, 2.725, 0.0], [-7.708, 9.538, 0.0], [-1.927, 2.725, 0.0], [0.0, 4.088, 0.0], [-7.708, 5.45, 1.927], [-5.781, 6.812, 1.927], [-3.854, 5.45, 1.927], [-1.927, 6.812, 1.927], [0.0, 0.0, 1.927], [-9.634, 6.812, 1.927], [0.0, 5.45, 1.927], [-1.927, 1.362, 1.927], [-5.781, 8.175, 3.854], [-7.708, 4.088, 3.854], [-5.781, 2.725, 3.854], [-3.854, 4.088, 3.854], [1.927, 2.725, 3.854], [-7.708, 9.538, 3.854], [-1.927, 2.725, 3.854], [0.0, 4.088, 3.854], [-7.715, 5.454, 5.766], [-5.78, 6.803, 5.775], [-3.849, 5.447, 5.789], [-1.925, 6.82, 5.787], [-0.01, 0.005, 5.763], [-9.646, 6.812, 5.766], [-0.003, 5.453, 5.79], [-1.931, 1.374, 5.787], [-7.724, 9.507, 7.65], [-7.716, 4.064, 7.668], [-3.85, 4.108, 7.74], [-0.011, 4.127, 7.741], [-9.672, 8.189, 7.678], [-1.921, 2.751, 7.712], [-1.916, 8.181, 7.72], [-5.795, 8.161, 7.698], [-7.771, 5.477, 9.526], [-7.72, 10.877, 9.547], [-3.85, 5.494, 9.666], [-9.685, 6.798, 9.558], [-0.002, 5.47, 9.714], [-1.922, 1.351, 9.625], [-5.81, 6.797, 9.627], [-1.925, 6.854, 9.675], [-7.831, 9.458, 11.426], [-1.893, 2.849, 11.478], [-7.785, 4.107, 11.48], [-1.904, 8.291, 11.545], [-9.74, 8.05, 11.572], [-3.796, 4.171, 11.63], [-5.921, 8.113, 11.595], [0.033, 4.161, 11.663], [-0.868, 0.678, 12.319], [-7.789, 5.85, 12.942], [-3.304, 5.256, 13.758], [-9.863, 6.715, 13.772], [-5.835, 6.753, 13.799], [-0.158, 5.096, 13.876], [-7.974, 9.386, 13.898], [-5.097, 9.355, 13.861], [-1.34, 7.847, 13.9], [-2.225, 2.411, 13.999], [-3.499, 7.547, 14.585], [-0.549, 0.806, 14.659], [1.396, 3.46, 14.687], [-5.359, 4.609, 14.736], [-1.866, 4.268, 15.419], [-6.684, 8.3, 15.551], [0.076, 6.847, 15.556], [-8.671, 5.529, 15.628], [-3.607, 5.742, 16.53], [-6.488, 6.002, 16.555], [-10.411, 7.064, 16.546], [-8.451, 9.844, 16.577], [-4.519, 8.633, 16.615], [0.262, 4.556, 16.618], [-5.562, 2.973, 16.643], [-1.646, 1.913, 16.667], [-8.255, 7.537, 17.566], [-1.495, 6.168, 17.601], [-6.297, 10.244, 17.604], [-3.414, 3.463, 17.58], [-0.022, 2.77, 18.4], [-4.826, 6.867, 18.373], [1.889, 5.511, 18.361], [-6.79, 4.162, 18.367], [-9.82, 6.642, 19.369], [-3.09, 5.273, 19.372], [-7.92, 9.362, 19.364], [-1.183, 8.032, 19.4], [-0.27, 5.083, 19.398], [-5.08, 9.168, 19.437], [-2.205, 2.342, 19.41], [-6.995, 6.428, 19.394], [1.483, 3.48, 20.396], [-3.351, 7.567, 20.39], [-0.43, 0.757, 20.387], [-5.246, 4.86, 20.406], [-1.891, 4.177, 21.186], [-6.707, 8.254, 21.192], [0.032, 6.901, 21.185], [-8.598, 5.531, 21.191], [-10.378, 7.095, 22.168], [-3.633, 5.761, 22.218], [-8.454, 9.835, 22.161], [-5.579, 3.026, 22.174], [0.276, 4.609, 22.208], [-4.545, 8.69, 22.228], [-1.65, 1.888, 22.17], [-6.447, 5.984, 22.217], [-8.215, 7.54, 23.215], [-1.471, 6.19, 23.229], [-6.273, 10.245, 23.198], [-3.435, 3.482, 23.229], [-0.05, 2.782, 23.968], [-4.885, 6.863, 24.046], [1.889, 5.511, 23.964], [-6.759, 4.114, 24.011]]}}], "notes_on_the_results": {"notes": ["the search could add or remove atoms at the chemical potentials given, as if from a reservoir, and the interface energy includes what that gained; had the two crystals been their only source, with pure elements left over, the same cells would give 1.30 J/m², or less if those elements reacted in turn"]}, "run_times": ["structure search with the learned potential PET-MAD, 7 runs (143 to 238 atoms): 556 to 1,483 s each on 16 vCPUs (AMD EPYC, Intel Xeon).", "r²SCAN relaxation in our DFT code, 2 runs (204 to 224 atoms): 471 to 583 s each on 16 vCPUs (Intel Xeon).", "r²SCAN single point in our DFT code (224 atoms): 392 s on 60 vCPUs (AMD EPYC).", "r²SCAN relaxation in our DFT code, 2 runs (237 to 238 atoms): 419 to 482 s each on 60 vCPUs (AMD EPYC, Intel Xeon).", "r²SCAN single point in our DFT code, 2 runs (237 to 238 atoms): 275 to 550 s each on 60 vCPUs (AMD EPYC, Intel Xeon).", "r²SCAN single point in our DFT code (204 atoms): 256 s on 16 vCPUs (AMD EPYC)."]}